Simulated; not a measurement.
{"film": "amorphous Ga–Zn oxide (Ga:Zn = 1:5)", "defect": "one H in an oxygen vacancy", "method": "Plane-wave PAW DFT in VASP 6.6.1, with the potentials In_d, Ga_d_GW, Zn, O and H, at 450 eV, in a periodic amorphous cell of about 72 metal atoms, made self-consistent at the one k-point (¼, ¼, ¼). Each run begins with a rough one in PBEsol, which in a charged cell gives a BRMIX warning, as it starts from neutral atoms. Every run is a single point at a structure that r²SCAN relaxed in our DFT code, in a cell that a learned potential had quenched. A defect's structure is a minimum from a search about one site. It needn't be the lowest there, nor its charge the stable one. The cell has one defect for about 100 O, and a uniform background cancels any charge. Its O are matched to the perfect film's by the least movement, which also names any vacant site, and a distance from the defect is from the nearest of that site and its H. r²SCAN and LAK are meta-GGAs, and HSE06 is a screened hybrid. A quadrupole coupling, as NMR sees it, is C_Q = eQV_zz/h, where V_zz is the largest principal value in size of the electric field gradient at the nucleus, with the atoms at rest and no spin. η is that tensor's asymmetry, from 0 to 1, and near 1 the sign of C_Q means little. Q is 2.85783 for ²H, −25.58 for ¹⁷O, 772 for ¹¹⁵In, 107 for ⁷¹Ga and 122 for ⁶⁷Zn, in mb (Pyykkö, Mol. Phys. 116, 1328, 2018), the last good to 8%. The cores are frozen, so their polarisation is left out. The atoms described are any H, any hydroxyl's O, the nearest metal to any H on metal and, where electrons are trapped, the nearby metal or pair of metals whose spheres gain most s electrons in r²SCAN. Beside an H, those must also match the metals that hold the electrons in our DFT code. If that leaves no O or no metal, the most changed one is added, which is that within 4 Å whose 1s level the defect moves most, up or down. In, Ga and Zn count as bonded to O within 2.65, 2.35 and 2.5 Å, and to H within 2.45, 2.2 and 2.25, and H to O within 1.3.", "film's_making": "The film is modelled by 7 cubic, periodic and stoichiometric cells of 150 atoms, with no surface and no hydrogen of their own. A learned potential cooled each from a melt, at 30 K/ps from 1,900 to 700 K, at no pressure. Most compositions were cooled more slowly, but those like this one then tend to crystallise. 1 more of this film's cells was dropped for beginning to crystallise. r²SCAN relaxed the cells to zero pressure, though a cube keeps a shear stress of about 1 GPa, and aged them: it put a vacancy (neutral, and +2) or a proton at each O, or a hydride beside each metal atom, relaxed, undid that and relaxed again, and kept any form that was over 0.04 eV lower with no O–O or metal–metal bond. A wider search can still find lower ones. A sputtered or ALD film isn't made so, and its structure may differ.", "known_errors": "Against PySCF's r²SCAN with all electrons in 11 small molecules, the gradients at In, Ga and Zn were on average 10 to 12% too small with the usual potentials, and 2 to 4% with semicore ones, which free the next s and p shells. With either they were about 4% too small at O, and 3% too large at H. In four cells of amorphous InGaZnO₄, semicore potentials raised In's by 10%, Ga's by 9% and Zn's by 4%. No value here is corrected for that. In five defects' cells with the usual potentials, a cutoff of 600 eV or four k-points moved an element's in r²SCAN by under 1% on average. No larger cell was tried, and no second code has repeated a film.", "lab_check": "Against seven measured couplings of Zn, Ga and O in crystalline oxides and hydroxides, r²SCAN's median miss was 20%, which misses our bar of 15%, LAK's 20% and HSE06's 18%. r²SCAN's were 20 to 26% too small at three Ga, 43% at the one Zn, and up to 17% too large at three O. With semicore potentials, which we tried afterwards, its median miss was 18%. We found none at In or H, or in a film.", "series": "Quadrupole couplings: single H atoms in oxygen vacancies in amorphous Ga–Zn oxide (Ga:Zn = 1:5)", "cell": {"name": "cell 6, site 91", "atoms_with_no_defect": "Ga12 Zn60 O78", "side_Å": 12.24, "film's_density_g/cm³": 5.27}, "charge": "−1", "hydrogen_is": "H on metal", "metals_about_the_vacant_site_in_the_perfect_film": "GaZn2", "atoms_within_4_Å_of_the_defect_or_described_below,_by_their_numbers_in_this_cell,_xyz_in_Å": "the vacant site: 0.06 1.35 2.21; H 149: 0.00 0.00 0.00; Zn 49: -0.55 2.31 3.06; Zn 44: 0.86 1.25 0.91; Zn 41: -1.40 0.72 1.31; Zn 31: 0.69 -1.46 -1.09; O 91: 2.37 0.64 2.14; Zn 19: 0.07 -1.55 1.87; Ga 7: 1.66 0.45 3.85; O 110: 0.96 2.03 4.48; O 89: 1.62 -1.84 0.70; O 114: 1.68 2.06 -0.63; O 144: -1.10 -2.27 -1.05; O 87: 0.48 -0.95 3.78; O 134: -2.07 1.33 4.11; O 127: -1.87 -1.07 1.88; O 131: -2.65 1.20 -0.11; O 108: -0.07 4.20 3.20; Ga 5: -2.05 1.25 -1.91; O 103: 0.96 -0.35 -2.91; Zn 66: -1.15 -0.32 4.66; O 98: -0.53 2.22 -2.25; Zn 39: 1.30 1.54 -2.60; Zn 23: -2.37 -2.27 0.34; Zn 16: 3.25 -0.80 0.99; Zn 36: 0.39 3.49 -0.96; O 78: -2.98 3.44 2.41; O 142: -2.29 -0.27 -2.93; Zn 60: 3.75 1.95 2.59; Zn 67: 1.65 4.04 4.45; O 106: 2.34 -2.41 -1.92; Zn 37: -2.89 3.21 0.44", "about_this_form": ["A wider search in r²SCAN has since found a lower form at this site and charge.", "In r²SCAN this form's highest filled level lies over the conduction edge or within 0.3 eV of it, so in a larger cell the band may take its electrons.", "Its H is bonded as at charge +1, and metals nearby trap the two further electrons. Except in Ga-rich films with no In, such forms nearly always lie over their site's form at +1 in HSE06, even with the Fermi level at the conduction edge."], "nuclei": [{"nucleus": "²H of atom 149", "is": "an H on metal", "neighbours_(and_how_many_O_each_metal_has)": "Zn at 1.77 Å (2 O), Zn at 1.95 Å (4 O), Zn at 2.05 Å (2 O); nearest O at 2.55 and 2.73 Å", "C_Q_MHz": {"r²SCAN": 0.029, "LAK": 0.031, "HSE06": 0.032}, "η": {"r²SCAN": 0.59, "LAK": 0.6, "HSE06": 0.58}}, {"nucleus": "¹⁷O of atom 91", "is": "the most changed O within 4 Å", "neighbours_(and_how_many_O_each_metal_has)": "Ga at 1.86 Å (4 O), Zn at 1.96 Å (4 O), Zn at 2.04 Å (4 O), Zn at 2.05 Å (2 O)", "from_the_defect_Å": 2.43, "in_the_perfect_film": "Ga at 1.85 Å (5 O), Zn at 1.89 Å (4 O), Zn at 1.97 Å (4 O), Zn at 2.14 Å (4 O)", "moved_from_there_Å": 0.28, "in_the_perfect_film_in_r²SCAN": {"C_Q_MHz": -3.4, "η": 0.82}, "C_Q_MHz": {"r²SCAN": -2.57, "LAK": -2.52, "HSE06": -2.71}, "η": {"r²SCAN": 0.43, "LAK": 0.36, "HSE06": 0.44}}, {"nucleus": "⁶⁷Zn of atom 44", "is": "the nearest metal to an H on metal", "neighbours": "O at 1.92 and 2.05 Å; H at 1.77 Å; nearest metal Zn at 2.35 Å", "from_the_defect_Å": 1.53, "in_the_perfect_film": "O at 1.87, 1.88, 2.01 and 2.14 Å; nearest metal Zn at 2.76 Å", "moved_from_there_Å": 0.44, "in_the_perfect_film_in_r²SCAN": {"C_Q_MHz": 34.4, "η": 0.73}, "C_Q_MHz": {"r²SCAN": -19.5, "LAK": -20.1, "HSE06": -20.5}, "η": {"r²SCAN": 0.92, "LAK": 0.9, "HSE06": 0.86}}, {"nucleus": "⁶⁷Zn of atom 41", "is": "a metal with a share of the trapped electrons", "neighbours": "O at 1.93 and 1.96 Å; H at 2.05 Å; nearest metal Zn at 2.35 Å", "from_the_defect_Å": 1.82, "in_the_perfect_film": "O at 1.90, 1.95, 2.07 and 2.16 Å; nearest metal Zn at 2.75 Å", "moved_from_there_Å": 0.74, "s_electrons_gained_in_r²SCAN": 0.12, "in_the_perfect_film_in_r²SCAN": {"C_Q_MHz": -19.4, "η": 0.66}, "C_Q_MHz": {"r²SCAN": 29.7, "LAK": 30.7, "HSE06": 30.8}, "η": {"r²SCAN": 0.42, "LAK": 0.45, "HSE06": 0.46}}], "other_atoms_within_4_Å": {"columns": "the atom (and its neighbours), its distance from the defect in Å, C_Q in MHz in the perfect film in r²SCAN, the same here in r²SCAN, LAK and HSE06, and η here in r²SCAN", "rows": ["Zn 49 (3 O, was 4 O) 1.43 -17.3 -19.5 -19.9 -20.2 0.84", "Zn 31 (4 O and 1 H, was 4 O) 1.95 22.8 15.8 16.1 16.1 0.51", "Zn 19 (4 O) 2.43 16.6 -17.5 -17.9 -18.3 0.93", "Ga 7 (4 O, was 5 O) 2.47 15.2 16.6 16.7 17.1 0.57", "O 110 (GaZn3) 2.55 -2.86 -3.07 -2.98 -3.16 0.78", "O 89 (Zn4) 2.55 -1.68 -2.47 -2.39 -2.52 0.32", "O 114 (Zn4) 2.73 2.47 3.55 3.34 3.63 0.50", "O 144 (Zn3) 2.73 5.34 5.57 5.19 5.73 0.44", "O 87 (GaZn3) 2.82 2.85 -2.32 -2.22 -2.43 0.53", "O 134 (Zn4, was Zn5) 2.85 -2.65 -2.19 -2.10 2.28 0.99", "O 127 (Zn4) 2.86 2.14 -2.45 -2.38 -2.52 0.58", "O 131 (GaZn3) 2.91 -3.34 2.14 2.07 2.20 0.74", "O 108 (Zn4, was Zn5) 3.02 3.64 -2.82 -2.69 -2.93 0.93", "Ga 5 (4 O) 3.07 7.3 9.3 9.4 9.8 0.47", "O 103 (Zn4) 3.08 -1.98 -1.80 -1.79 -1.77 0.87", "Zn 66 (4 O) 3.20 10.8 9.7 9.9 9.9 0.26", "O 98 (GaZn3) 3.21 -3.83 -4.11 -3.96 -4.24 0.60", "Zn 39 (4 O) 3.28 13.6 12.1 12.4 12.4 0.41", "Zn 23 (4 O) 3.30 -21.8 -24.1 -24.4 -25.6 0.56", "Zn 16 (4 O) 3.49 22.4 -16.9 -17.3 -17.7 0.80", "Zn 36 (4 O) 3.64 29.7 29.0 29.6 29.4 0.09", "O 78 (Zn4) 3.69 -2.10 2.18 2.14 2.18 0.81", "O 142 (GaZn3) 3.73 3.27 3.00 2.80 3.13 0.65", "Zn 60 (4 O) 3.76 17.6 13.1 13.3 13.4 0.35", "Zn 67 (5 O) 3.85 24.8 12.3 12.6 12.3 0.94", "O 106 (GaZn3) 3.87 2.77 2.97 2.92 3.01 0.35", "Zn 37 (4 O) 3.91 -13.8 -14.7 -15.0 -15.2 0.66"]}, "run_times": ["r²SCAN ground state, with core levels and field gradients, in VASP, 2 runs (150 atoms): 447 to 452 s each on 16 vCPUs (AMD EPYC).", "LAK ground state, with core levels and field gradients, in VASP (150 atoms): 429 s on 16 vCPUs (AMD EPYC).", "HSE06 ground state, with core levels and field gradients, in VASP (150 atoms): 3,089 s on 16 vCPUs (AMD EPYC)."]}